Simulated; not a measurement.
{"formula": "CsCdRhF6", "space_group": "Imma", "property": "effective masses", "method": {"name": "r²SCAN without spin–orbit coupling or phonons, as the bare bands' conductivity masses, averaged over each edge's carriers at 300 K", "program": "The DFT code and BoltzTraP2 26.3.1"}, "notes": ["A carrier's mass is the harmonic mean over directions.", "The distance to the next band is the least at one k-point, among the states within 0.1 eV of the edge.", "Values are capped at 50 mₑ. A heavier mass is only rough, and the interpolation's noise can make it far too light.", "The remaining notes are on the crystal's structure and ground state.", "In our tests on compounds of Rh, Ir, Pd, Pt or Au with oxygen or a halogen, the gap in r²SCAN was typically 30 to 50% narrower than HSE06's, which may itself be too wide."], "caution": "Some of these results are doubtful; see the notes after them.", "structure": {"cell": {"a": 7.562, "b": 7.743, "c": 10.823}, "sites": [["Cs", "4e", 0, 0.25, 0.6179], ["Cd", "4a", 0, 0, 0], ["Rh", "4c", 0.25, 0.25, 0.25], ["F", "4e", 0, 0.25, 0.3066], ["F", "4e", 0, 0.25, 0.9075], ["F", "16j", 0.2248, 0.0664, 0.1248]], "relaxed_in": "r²SCAN", "starting_structure": "a calculated one from the Alexandria database"}, "values": {"electron_mass_mₑ": 2.0, "electron_masses_by_direction_mₑ": {"along a": 0.7, "along c": 18, "along b": 21}, "electron_density_of_states_mass_mₑ": 4.1, "effective_density_of_conduction_states_at_300_K_per_cm3": 2.1e+20, "conduction_bottom_at": "Γ", "distance_to_the_next_conduction_band_eV": 1.0, "hole_mass_mₑ": 4.9, "hole_masses_by_direction_mₑ": {"along a": 1.8, "along b": 25, "along c": "over 50"}, "hole_density_of_states_mass_mₑ": 9.5, "effective_density_of_valence_states_at_300_K_per_cm3": 7.3e+20, "valence_top_at": "Γ", "distance_to_the_next_valence_band_eV": 0.0}, "ground_state": {"method": "r²SCAN", "program": "dft", "energy_above_hull_meV_per_atom": 1, "magnetic_order": "none"}, "notes_on_the_results": {"notes": ["Holes, whose edge lies at Γ: 1.77 mₑ along a, 25.3 along b and over 190 along c, with a harmonic mean of 4.91. Their density-of-states mass, with all bands and valleys, is 9.46 mₑ. At the edge's own wavevector, the next band lies 0.08 eV lower. Among the states within 0.1 eV of the edge, that vertical distance falls to zero.", "The gap of these bands, 1.54 eV, is well under HSE06's with spin–orbit coupling, 3.31, but HSE06 can overstate the gaps of such compounds, so either may be the nearer."], "on_the_method": {"known_error": "We have no test on bands as narrow as its holes', whose masses depend strongly on the functional, and whose real carriers often hop as small polarons."}}, "run_times": {"this_property": ["r²SCAN single point with band energies, 5 runs (18 atoms, 3×3×3 k-mesh): from 8 s (bands at 38 k-points) to 30 s (bands at 320 k-points) on 16 vCPUs (Intel Xeon), summing to 1.8 min.", "r²SCAN single point with band energies (18 atoms, 3×3×3 k-mesh, bands at 1 k-point): 12 s on 4 vCPUs (Intel Xeon).", "BoltzTraP2, band interpolation and Boltzmann transport (18 atoms, 7 bands, 493 irreducible k-points): 7 s on 4 vCPUs (AMD EPYC).", "Together these used 30 vCPU-minutes."]}}